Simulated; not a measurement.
{"step": "CCHC(CHC)CHC* → CCHCCHC* + CHC*", "face": "Ni(111)", "about": "Part of a network of reactions for the thermal atomic layer deposition of Ni on itself. The slab was cut from the crystal at rev-vdW-DF2's lattice (a = 3.497 Å), and is 6.1 Å thick, with its lowest 50% of atoms held. It's a magnet in rev-vdW-DF2, with up to 0.7 μB on an atom, and the learned potentials that proposed its structures take no spin. In rev-vdW-DF2's tests of this slab with Cl, CO and an adatom, a finer k-mesh than the energies' moved an energy of adsorption by up to 0.01 eV (0.8%), a wider cell (where the site was the same) by 0.007 eV (0.4%), and more held layers by 0.01 eV (0.6%), where the percentages are of those energies' mean size. r²SCAN+rVV10 makes the clean slab a stronger magnet than rev-vdW-DF2 does (0.81 μB an atom against 0.65), and can stand apart on it: counted from CH₄ and H₂, it puts a C atom 0.48 eV higher, against at most 0.13 on the pure metals without spin.", "method": "Plane-wave PAW DFT in our DFT code. rev-vdW-DF2 made the structures and vibrations, from starts that learned potentials proposed, and r²SCAN+rVV10, optB88-vdW and RPBE are single points on those structures. optB88-vdW is close kin to rev-vdW-DF2, so their agreement shows little, and RPBE has no dispersion, so it binds large fragments too weakly. A star marks what is adsorbed. Each fragment is alone in its cell on a clean face, where a film that grows is crowded and rough. Energies are electronic, with no zero-point energy unless they say so. The slab is Ni64, with its lowest 32 atoms held, in a cell of 0.85 nm² by 22.5 Å, with a dipole correction. Its k-mesh is 2×2 shifted for structures and 3×3 shifted for energies, which are extrapolated from a Gaussian smearing of 0.2 eV. Each energy had a search for lower electronic states. rev-vdW-DF2's also tested for a magnet, and the other methods have spin only where it found one. Wavenumbers are with the slab held still, so by the reduced mass the stretch of a bond to one of its atoms is too low, by up to about half where that atom is much the lighter. Reactants and products are each at their lowest found, and apart, from runs that aren't among those timed here. Atoms count as bonded within 1.22 times the sum of their covalent radii plus 0.1 Å, and hollows of different stacking aren't told apart.", "search": "The learned potential PET-MAD began 18 scans and 40 guesses with the bonds half made, and refined the lowest, which it also tried at 24 other places. Another learned potential climbed from 32 copies of the lowest tops. DFT tried 3 of the lowest paths, and a lower one may exist. Moves between sites and conformers are taken to be faster than the step. One calculator jumped between all these structures, which is the likely cause of any warning on its trajectory's energy.", "known_errors": ["Against 15 barriers of small molecules on Ru, Rh, Ir and NiAl, derived from measurements (three are those of functionals that match molecular beams, one of them RPBE), the mean absolute error was 0.41 eV (46% of the mean size) in rev-vdW-DF2, 0.50 (55%) in r²SCAN+rVV10, 0.35 (39%) in optB88-vdW and 0.16 (18%) in RPBE. On average rev-vdW-DF2 put the 7 from the gas 0.56 eV (77%) too low, the 5 splittings on the surface 0.29 eV (31%) too low and the 3 recombinations 0.28 eV (22%) too high. In rev-vdW-DF2, 29 differences between them of over 0.2 eV (0.87 on average) were 58% off, and 86% had the right sign. So rev-vdW-DF2 missed our pass mark (0.2 eV and 25%, with differences under 50% off and 85% right in sign). RPBE met it. Trends between faces are barely tested. No measured case had a halogen, a precursor or a large ligand, or was on Mo or a silicide.", "A random 162 steps were searched again on PET-MAD alone, about three times as hard and from another seed. In rev-vdW-DF2 its top was over 0.1 eV lower (about 14% of a typical barrier) in 24, and that much higher in 11. Only 10 of the lower ones were converged saddles that lead to the products, and those were at most 0.5 eV lower.", "As a test of the program alone, VASP made r²SCAN+rVV10 single points on the same structures for 1099 steps of smaller fragments without spin. Its barriers differed from our DFT code's by a mean 0.004 eV (0.6% of their mean size), and by at most 0.03."], "outcome": "The top is a saddle that was converged on DFT's forces, with a negative curvature along its mode. DFT relaxations from its two sides gave the structures before and after it. Those could stop at 0.05 eV/Å, so either may be a shelf and no true minimum.", "top_above_the_reactants_eV": {"rev-vdW-DF2": 1.26, "r²SCAN+rVV10": 1.18, "optB88-vdW": 1.31, "RPBE": 1.29, "range": "0.13 eV, 10% of their mean size (0.13 eV without RPBE)"}, "reaction_energy_eV": {"rev-vdW-DF2": 0.28, "r²SCAN+rVV10": 0.22, "optB88-vdW": 0.31, "RPBE": 0.24, "range": "0.09 eV, 34% of their mean size (0.09 eV without RPBE)", "signs": "agree"}, "rates": {"about": "By transition-state theory, at kT/h over the highest in free energy of the top and the two sides, with no tunnelling, diffusion or count of equivalent paths. Where two fragments meet, a constant is per site, and is to be multiplied by both coverages. The adsorbate's atoms vibrate harmonically on a rigid slab, with imaginary modes and those under 50 cm⁻¹ raised to that, which understates the entropy of what is loosely bound.", "°C": [200, 300, 400], "forward": {"rev-vdW-DF2_zero_point_change_to_the_top_eV": -0.1, "rev-vdW-DF2_prefactor_over_the_top_at_300_°C_per_s": "1.9e+13", "log10_rate_constant_per_s": {"rev-vdW-DF2": [0.8, 3.0, 4.6], "r²SCAN+rVV10": [1.6, 3.8, 5.2], "optB88-vdW": [0.3, 2.6, 4.3], "RPBE": [0.5, 2.8, 4.4], "range": [1.3, 1.2, 0.9], "range_without_RPBE": [1.3, 1.2, 0.9]}}, "backward": {"rev-vdW-DF2_zero_point_change_to_the_top_eV": 0.01, "rev-vdW-DF2_prefactor_over_the_top_at_300_°C_per_s": "5.1e+12", "log10_rate_constant_per_s": {"rev-vdW-DF2": [2.2, 4.1, 5.4], "r²SCAN+rVV10": [2.4, 4.2, 5.5], "optB88-vdW": [2.0, 3.9, 5.2], "RPBE": [1.4, 3.4, 4.8], "range": [1.0, 0.8, 0.7], "range_without_RPBE": [0.4, 0.3, 0.3]}}}, "in_rev-vdW-DF2": {"apart": {"CCHC(CHC)CHC*": "C to 3 Ni (×3); C to 1 Ni (×3)", "CHC*": "C to 3 Ni (×2)", "CCHCCHC*": "C to 3 Ni (×3); C to 1 Ni (×2)"}, "along_the_path": {"before": {"eV_against_the_top_on_the_structures_mesh": -0.82, "parting_C2–C4_Å": 1.46, "bonded": "C to 3 Ni (×3); C to 1 Ni (×4)"}, "top": {"eV_against_the_top_on_the_structures_mesh": 0.0, "parting_C2–C4_Å": 1.98, "bonded": "C to 3 Ni (×4); C to 2 Ni; C to 1 Ni (×2)"}, "after": {"eV_against_the_top_on_the_structures_mesh": -0.45, "parting_C2–C4_Å": 2.75, "bonded": "C to 3 Ni (×5); C to 1 Ni (×2)"}}, "at_the_top": {"bonds_to_the_slab_Å": {"C1–Ni(s)": [1.77, 1.92, 2.06], "C2–Ni(s)": [1.95, 2.35], "C4–Ni(s)": [1.95, 2.29, 2.35], "C5–Ni(s)": [2.04], "C7–Ni(s)": [1.82, 1.86, 1.92], "C8–Ni(s)": [2.09], "C10–Ni(s)": [1.83, 1.87, 1.91]}, "own_bonds_Å": {"C1–C2": 1.34, "C4–C5": 1.46, "C5–C7": 1.42, "C4–C8": 1.45, "C8–C10": 1.42}, "bader_charge_e": -1.54, "bader_charges_e": {"C1": -0.4, "C2": -0.22, "C4": -0.18, "C5": -0.08, "C7": -0.43, "C8": -0.07, "C10": -0.43}, "work_function_eV": {"clean": 5.33, "with_it": 4.56}, "d_band_centre_of_the_bonded_atoms_when_clean_eV": -1.46, "moment_of_the_cell_μB": {"clean": 41.45, "with_it": 37.12}, "largest_move_of_a_slab_atom_Å": 0.21, "wavenumbers_cm-1": "418i 201 236 271 333 375 403 404 435 452 468 501 507 515 585 630 632 781 809 957 1020 1098 1143 1186 1278 1296 1412 2998 3021 3155", "structure_Å": "C1 0.00 0.00 1.24; C2 -1.21 0.20 1.80; H3 -1.60 0.75 2.65; C4 -2.59 -1.20 1.68; C5 -3.81 -0.47 2.00; H6 -4.52 -0.85 2.75; C7 -4.03 0.72 1.25; C8 -2.36 -2.59 2.04; H9 -2.96 -3.04 2.85; C10 -1.48 -3.37 1.25; Ni(s) -1.58 -0.67 0.10; Ni(s) -0.28 1.49 0.07; Ni(s) 1.04 -0.72 0.01; Ni(s) -2.85 -2.85 0.03; Ni(s) -4.08 -0.74 0.00; Ni(s) -5.25 1.51 0.15; Ni(s) -2.79 1.51 0.12; Ni(s) -1.51 -4.92 0.21; Ni(s) -0.22 -2.83 0.04"}}, "run_times": ["a search for a fragment's poses with the learned potential PET-MAD (74 atoms): 878 s on 16 vCPUs (Intel Xeon).", "a search for a step's saddles with the learned potential PET-MAD (74 atoms): 657 s on 16 vCPUs (Intel Xeon).", "rev-vdW-DF2 search for a saddle and its ends in our DFT code, with the learned potential PET-MAD choosing the steps (74 atoms): 986 s on 16 vCPUs (AMD EPYC).", "rev-vdW-DF2 relaxation of a slab in our DFT code (64 atoms): 78 s on 16 vCPUs (AMD EPYC).", "rev-vdW-DF2 single point on a slab in our DFT code, with a search for lower electronic states, 3 runs (64 to 74 atoms): 145 to 301 s each on 16 vCPUs (AMD EPYC, Intel Xeon).", "r²SCAN+rVV10 single point on a slab in our DFT code, with a search for lower electronic states, 2 runs (64 to 74 atoms): 490 to 550 s each on 16 vCPUs (AMD EPYC, Intel Xeon).", "optB88-vdW single point on a slab in our DFT code, with a search for lower electronic states, 2 runs (64 to 74 atoms): 158 to 165 s each on 16 vCPUs (AMD EPYC).", "RPBE single point on a slab in our DFT code, with a search for lower electronic states, 2 runs (64 to 74 atoms): 186 to 316 s each on 16 vCPUs (Intel Xeon).", "searches for saddles and their ends with a learned potential, and not DFT (74 atoms): 16 s on one shared H100.", "rev-vdW-DF2 force constants of an adsorbate by finite differences in our DFT code, 2 runs (74 atoms): 620 to 1,860 s each on 16 vCPUs (AMD EPYC, Intel Xeon)."]}